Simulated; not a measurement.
{"formula": "MgAuGa", "space_group": "F-43m", "property": "optical response and colour of a metal", "method": {"name": "r²SCAN", "program": "dft", "known_error": "In our tests on 21 metals, its reflectance near 633 nm missed the measured one by 4 percentage points in the median, but by 19 to 28 in copper, TiN and AuAl₂, and in an earlier test by 38 in VN."}, "notes": ["The spectrum is that of independent particles, without local fields or spin–orbit coupling. The free electrons' damping isn't calculated, but taken as 0.1 eV. The transitions between bands are smeared by 0.1 eV, and their lifetimes, which would smooth peaks and dips, are left out.", "A reflectance is a flat surface's at normal incidence, and the colour is that of its mirror reflection in daylight. They and ε are means over polarisations. The film is free-standing and has that mean ε, and the sunlight is AM1.5G. The sphere is far smaller than the wavelength, and a value for a range is a mean over photon energy. The dip is the lowest clear local minimum from 390 to 750 nm, and its place is only rough.", "r²SCAN puts the filled d bands of Au too high, so any transitions from them begin too low, in a true metal by some tenths of an eV.", "The lowest plasmon is taken as the first energy at which ε₁ rises through zero with an ε₂ under 2, or under 5 if that zero is sharp. The strongest peak of energy loss can lie far higher."], "structure": {"cell": {"a": 6.196}, "sites": [["Mg", "4a", 0, 0, 0], ["Au", "4c", 0.25, 0.25, 0.25], ["Ga", "4b", 0.5, 0.5, 0.5]], "relaxed_in": "r²SCAN", "starting_structure": "a calculated one from the Alexandria database"}, "values": {"unscreened_plasma_energy_of_free_electrons_eV": 7.71, "lowest_plasmon_eV": 2.99, "interband_onset_eV": null, "width_of_clear_window_above_plasmon_eV": 0.0, "reflectance_percent": {"450 nm": 64, "550 nm": 84, "633 nm": 86, "650 nm": 87}, "permittivity_at_633_nm": {"ε1": -18, "ε2": 6.6}, "dip_in_reflectance": {"wavelength_nm": 400, "reflectance_percent": 19}, "interband_ε2": {"0.5 eV": 15, "0.75 eV": 17, "1 eV": 39, "1.25 eV": 32, "1.5 eV": 17, "2 eV": 5.4, "3 eV": 2.8, "5 eV": 4.1}, "plasmonic_quality_−ε1/ε2_at_633_nm": 2.8, "colour_CIELAB": {"L*": 93, "a*": -6, "b*": 17, "C*": 18}, "sunlight_absorbed_by_an_opaque_piece_percent": 20, "daylight_through_a_10_nm_film_percent": 46, "absorption_of_a_small_sphere_in_water_um2_per_um3": {"400 to 700 nm": 37, "700 to 1350 nm": 2.1}, "mean_interband_ε2_from_800_to_2500_nm": 26}, "ground_state": {"method": "r²SCAN", "program": "dft", "energy_above_hull_meV_per_atom": 21, "magnetic_order": "none"}, "notes_on_the_results": {"notes": ["With the transitions between bands, the lowest plasmon lies at 2.99 eV, where the mean ε₁ rises through zero and ε₂, with the free electrons' part, is 3.0. With such a loss a zero counts only if its width is under a fifth of its energy, and this one's width is 0.40 eV.", "Up to 8 eV, the mean ε₂ of the transitions between bands has local peaks of 40 at 1.1 eV and 15 at 3.6 eV. It is already over 1 at 0.3 eV, the lowest energy that is looked at, so no onset is given. It is over 1 at the plasmon, so no clear window, in which it would stay under 1, opens there.", "Between 0.5 and 5 eV, a small sphere of it in water absorbs with its most prominent peak at 2.77 eV, where its cross-section for each volume is 125 μm² per μm³ and ε is −3.5 + 2.4i. The sphere's plasmon needs ε₁ near −3.5 and a small ε₂.", "The remaining notes are on the crystal's structure and ground state.", "The crystal lies 21 meV per atom above another structure of this formula, a measured one (COD 2019455) in space group P-62m."]}, "run_times": {"this_property": ["r²SCAN single point with independent-particle optics (3 atoms, 1,024 k-points, 40 bands, k·p interpolation between the k-points): 11 s on 4 vCPUs (AMD EPYC)."]}}